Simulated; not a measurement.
{"what": "Modifying a surface, as before an etch: added Br, on bare InP(110)", "coverage": "24 Br atoms in the cell, which is 16.3 per nm², or 4 for each (1×1) cell of the unreconstructed face", "series": "The coverage changes, through 2, 4, 6, 8, 12, 16, 18 and 24 in the cell.", "method": "Plane-wave PAW DFT in our DFT code, with a smooth cutoff centred on 570 eV, a Γ-centred 3×3 mesh, a dipole correction, and Gaussian smearing of 0.02 eV, extrapolated to zero. Slabs and gases were relaxed in r²SCAN+rVV10. RPBE, rev-vdW-DF2 and HSE06 are single points on the r²SCAN+rVV10 structures and lattice, and of those only rev-vdW-DF2 has dispersion. The cell keeps the untreated lattice, so a modified layer can be strained. Energies have no zero-point, thermal or spin–orbit terms, and none is a barrier. Each slab's energy had a search for lower electronic states, spin-polarised ones included (a lighter one in HSE06). Each gas is the lowest of a few shapes, in each functional's own lowest spin, which needn't be the measured ground state.", "starting_surface": "In₃₀P₃₀, over 147.0 Å². The slab was cut from the bulk crystal, with 5 atomic layers and a bare, relaxed back. The lowest 2 are held.", "search": "Basin hopping with short anneals, on the learned potentials PET-MAD-XS and PET-MAD-S (1.6), which have no spin, tried 19,289 structures, with the added atoms on the surface, in its bonds and beneath it. From the lowest, 400 more were tried on another learned potential. In at least one round the lowest there didn't count, as part of its layer had come off or stood too high. The lowest structures on like materials, at a neighbouring coverage (after a further search) and with other added elements were also tried here, first on a learned potential. The surface's own atoms could move, but none was added or lost. A structure didn't count if a molecule had come off, if two like added atoms had bonded, if one lay among the held atoms, or if it stood over 6 Å above the starting top. As that limit had refused lower structures here, a last search of 6,021 more, and then on the other potential, allowed 9 Å. DFT calculated 27 of them and relaxed 15, with PET-MAD-S choosing the optimiser's steps. The lowest in this cell needn't be the real surface's form, nor one that it can reach.", "known_errors": "This kind's check against measurements passed for structures, and missed for energies and levels. In r²SCAN+rVV10, 25 bond lengths of adatoms on metals, Si and Ge were off by a mean 1.3% (0.03 Å), and the commonest site was right in all 30 layers, though for I on Ni(100) the lowest structure was a rebuilt one, and not the measured overlayer. It overbound H, O, Cl and I on metals by a mean 12% of the bond to the free atom (0.41 eV in 14 cases, against a mark of 8%), and by 28% in the four with a halogen. On those 14, rev-vdW-DF2 erred by 12% and RPBE by 5%. They take the lowest calculated coverage, which can be below the measured one. In r²SCAN+rVV10, eight changes of a work function, ionisation energy or electron affinity were off by a mean 38% (0.51 eV, against a mark of 25%), and 11 of 12 measured signs were right. The largest error was 87% (2.6 eV), for O on diamond, where the search found a rebuilt layer that the real surface needn't have. No binding energy was checked on a semiconductor. Against nine measured enthalpies of reactions among main-group gases, the bare electronic energies were off by a mean 2% (0.16 eV) in r²SCAN+rVV10, 8% in RPBE, 5% in rev-vdW-DF2 and 2% in HSE06. Against four of tungsten's fluorides, which also lack spin–orbit coupling, r²SCAN+rVV10 overbound by a mean 7% (0.9 eV). Removal energies haven't been checked against measurements, and aren't etch rates. They can jump by several eV between coverages, with how well the hole heals. Of about 1,600 whose remaining atoms another calculation also reached, a fifth were over 10% lower with the rest in its lowest known form. RPBE's removal energies can be far below the others'. In one test each on Si, TiN and HfO₂, relaxing the slabs in RPBE at its own volume raised them by 1, 5 and 19% (up to 0.65 eV), which closed under a fifth of that difference. A second search, twice as hard and from another seed, ended over 0.05 eV a cell above or below the first in 3 of 78 plain overlayers, and in 33 of 76 rebuilt layers. Those 33 differed by a median 3% of the mean reaction energy (0.04 eV), and four by over 10%. On the same structures and one k-point, VASP differed from our DFT code by a mean 0.7% in both 173 reaction energies (0.01 eV) and 100 removal energies (0.03 eV). Lower structures can still have been missed. A rebuilt layer's shift of levels depends on the structure that its search ended in, which all the methods share. In 76 such layers a second search moved it by a mean 22% (0.24 eV) in r²SCAN+rVV10, and by up to 2 eV, with a change of sign. It moved 78 plain overlayers' shifts by a mean 4%, and seven of those by 0.05 to 0.5 eV.", "lowest_structure_in_r²SCAN+rVV10": "Back bonds broken in the cell: 25. Added atoms that lie beneath a neighbour: 11. Atoms other than H, N, O, S and halogens that lie over 1.2 Å from the starting places that they best match: 6 In (up to 5.7 Å; 6 lifted by over 1.5 Å, and at most 5.2) and 9 P (up to 7.6 Å; 3 lifted by over 1.5 Å, and at most 7.1). With so many moved, another matching of the atoms could give far fewer broken and new bonds. New bonds among the surface's own atoms: 8 P–P and 6 In–P.", "reaction_energies_eV (negative is downhill)": [{"reaction": "1/2 Br₂(g) → Br(surface)", "mean_from_the_starting_surface": {"r²SCAN+rVV10": -1.36, "RPBE": -0.91, "rev-vdW-DF2": -1.22, "HSE06": -1.11}, "methods_on_its_sign": "they agree", "mean_from_18_to_24_in_the_cell": {"r²SCAN+rVV10": -1.1, "RPBE": -0.63, "rev-vdW-DF2": -0.96, "HSE06": -0.83}}, {"reaction": "Br(g) → Br(surface)", "mean_from_the_starting_surface": {"r²SCAN+rVV10": -2.53, "RPBE": -2.02, "rev-vdW-DF2": -2.46, "HSE06": -2.24}, "methods_on_its_sign": "they agree"}, {"reaction": "HBr(g) → Br(surface) + 1/2 H₂(g)", "mean_from_the_starting_surface": {"r²SCAN+rVV10": -0.84, "RPBE": -0.43, "rev-vdW-DF2": -0.77, "HSE06": -0.56}, "methods_on_its_sign": "they agree"}], "taking_off_an_atom": {"about": "The energy to take one atom of the surface into the gas, alone or with ligands from within 5 Å. PET-MAD-S ranked up to 12 unlike atoms that have enough within that reach, mostly with only their own and the nearest others, and DFT relaxed what the easiest of those left behind. That had no further search, so each value is an upper bound on its reaction's energy in this cell. A lone atom was taken from a modified site. Bonds and moves are net changes, since a like atom can drop into the hole. Only these products were tried.", "from_this_surface": [{"leaves_as": "PBr₃(g)", "its_unpaired_electrons_in_r²SCAN+rVV10": 0, "energy_eV": {"r²SCAN+rVV10": 1.21, "RPBE": 0.55, "rev-vdW-DF2": 1.1, "HSE06": 0.94}, "methods_on_the_sign": "they agree", "bonds_cut": {"P–P": 1, "P–Br": 1}, "net_bonds_gained_by_the_rest": {"In–Br": 2}, "its_ligands": "It had 2 of its 3 ligands, and took 1 from other atoms.", "atoms_tried": 2, "largest_move_of_the_rest_Å": 2.76}, {"leaves_as": "InBr₃(g)", "its_unpaired_electrons_in_r²SCAN+rVV10": 0, "energy_eV": {"r²SCAN+rVV10": 1.53, "RPBE": -0.22, "rev-vdW-DF2": 1.31, "HSE06": 0.45}, "methods_on_the_sign": "they disagree, though the two with dispersion agree", "bonds_cut": {"In–P": 1, "In–Br": 2, "P–Br": 1}, "net_bonds_gained_by_the_rest": {"In–P": 1, "P–Br": 1, "In–Br": -1}, "its_ligands": "It had 3 of its 3 ligands, but by the net change it left 1 of those behind, and took 1 from other atoms.", "atoms_tried": 2, "largest_move_of_the_rest_Å": 4.22}], "from_the_starting_surface": [{"leaves_as": "In(g)", "its_unpaired_electrons_in_r²SCAN+rVV10": 1, "energy_eV": {"r²SCAN+rVV10": 5.54, "RPBE": 4.17, "rev-vdW-DF2": 4.62, "HSE06": 5.3}, "methods_on_the_sign": "they agree", "bonds_cut": {"In–P": 3}, "net_bonds_gained_by_the_rest": {"P–P": 2, "In–P": -2}, "atoms_tried": 2, "largest_move_of_the_rest_Å": 1.55, "with_the_rest_in_its_lowest_known_form": {"about": "Another calculation reached a lower structure of the remaining atoms, by taking InO off the surface with added O (1 in the cell). Getting there from this one may take several hops, which weren't calculated.", "energy_eV": {"r²SCAN+rVV10": 5.02, "RPBE": 3.9, "rev-vdW-DF2": 4.41, "HSE06": 4.75}}}], "gave_no_value": ["InBr"]}, "the_modified_layer": {"about": "All in r²SCAN+rVV10, as means over each group. For the surface's own atoms, two numbers are the values before and after the modification. Bonds are judged by distance. A back bond joins two of the starting surface's atoms, other than H and terminal groups, and counts as broken once it's 25% longer or another atom has gone into it. ICOHP (more negative for a stronger covalent bond, and not a bond energy) and the bond order ICOBI come from our DFT code's own, still provisional projection, and compare only between bonds of the same elements. Bader's charges are left out where their basins are in doubt. Löwdin's depend on the projection, and show only trends.", "added_atoms": [{"atoms": "8 Br, bonded to 2 In, with at least one of those over 0.6 Å above it", "height_over_those_Å": 0.06, "Bader_charge_e": -0.51, "Löwdin_charge_e": -0.14, "Br–In": {"length_Å": 2.708, "range_Å": [2.56, 2.95], "ICOHP_eV": -3.34, "ICOBI": 0.52}}, {"atoms": "7 Br, bonded to 1 In", "height_over_those_Å": 1.96, "Bader_charge_e": -0.53, "Löwdin_charge_e": -0.21, "Br–In": {"length_Å": 2.523, "range_Å": [2.46, 2.62], "ICOHP_eV": -5.02, "ICOBI": 0.81}}, {"atoms": "3 Br, bonded to 1 P", "height_over_those_Å": 0.52, "Bader_charge_e": -0.33, "Löwdin_charge_e": -0.08, "Br–P": {"length_Å": 2.245, "ICOHP_eV": -5.3, "ICOBI": 0.91}}, {"atoms": "2 Br, bonded to 2 In", "height_over_those_Å": 1.71, "Bader_charge_e": -0.52, "Löwdin_charge_e": -0.18, "Br–In": {"length_Å": 2.722, "range_Å": [2.6, 2.83], "ICOHP_eV": -3.21, "ICOBI": 0.5}}, {"atoms": "1 Br, bonded to 3 In, with at least one of those over 0.6 Å above it", "height_over_those_Å": -0.01, "Bader_charge_e": -0.59, "Löwdin_charge_e": -0.17, "Br–In": {"length_Å": 2.898, "range_Å": [2.65, 3.07], "ICOHP_eV": -2.34, "ICOBI": 0.35}}, {"atoms": "1 Br, bonded to 3 In", "height_over_those_Å": 1.53, "Bader_charge_e": -0.57, "Löwdin_charge_e": -0.19, "Br–In": {"length_Å": 2.944, "range_Å": [2.74, 3.18], "ICOHP_eV": -2.05, "ICOBI": 0.32}}, {"atoms": "1 Br, bonded to 1 P, with at least one of those over 0.6 Å above it", "height_over_those_Å": -1.72, "Bader_charge_e": -0.34, "Löwdin_charge_e": -0.08, "Br–P": {"length_Å": 2.25, "ICOHP_eV": -5.17, "ICOBI": 0.91}}, {"atoms": "1 Br, bonded to 1 In, with at least one of those over 0.6 Å above it", "height_over_those_Å": -1.59, "Bader_charge_e": -0.54, "Löwdin_charge_e": -0.26, "Br–In": {"length_Å": 2.5, "ICOHP_eV": -5.15, "ICOBI": 0.84}}], "lowest_and_highest_added_atom_over_the_starting_top_Å": [-2.68, 8.79], "mean_distance_to_the_nearest_like_added_atom_Å": {"Br": 3.62}, "the_surface's_atoms": [{"atoms": "4 In, bonded to 1 Br of the added atoms", "rise_Å": 0.11, "Bader_charge_e": [0.94, 1.11], "change_of_Löwdin_charge_e": 0.1, "back_bonds_an_atom": {"before": 4.0, "kept": 3.0, "broken": 1.0}, "kept_back_bonds": {"to": "P", "length_Å": [2.563, 2.586], "ICOHP_eV": [-4.36, -4.19], "ICOBI": [0.764, 0.733]}}, {"atoms": "5 In, bonded to 2 Br of the added atoms", "rise_Å": 0.2, "Bader_charge_e": [0.93, 1.16], "change_of_Löwdin_charge_e": 0.09, "back_bonds_an_atom": {"before": 4.0, "kept": 2.8, "broken": 1.2, "new": {"P": 0.2}}, "kept_back_bonds": {"to": "P", "length_Å": [2.565, 2.617], "ICOHP_eV": [-4.34, -3.95], "ICOBI": [0.759, 0.682]}}, {"atoms": "2 lifted In, bonded to 2 Br of the added atoms", "rise_Å": 2.52, "Bader_charge_e": [0.87, 1.16], "change_of_Löwdin_charge_e": 0.03, "back_bonds_an_atom": {"before": 3.0, "kept": 0.5, "broken": 2.5, "new": {"P": 1.5}}, "kept_back_bonds": {"to": "P", "length_Å": [2.509, 2.606], "ICOHP_eV": [-5.07, -3.94], "ICOBI": [0.967, 0.664]}}, {"atoms": "2 lifted In, bonded to 3 Br of the added atoms", "rise_Å": 3.63, "Bader_charge_e": [0.87, 1.24], "change_of_Löwdin_charge_e": 0.06, "back_bonds_an_atom": {"before": 3.0, "kept": 1.0, "broken": 2.0, "new": {"P": 0.5}}, "kept_back_bonds": {"to": "P", "length_Å": [2.514, 2.545], "ICOHP_eV": [-4.8, -4.56], "ICOBI": [0.883, 0.822]}}, {"atoms": "2 lifted In, bonded to 5 Br of the added atoms", "rise_Å": 3.96, "Bader_charge_e": [0.87, 1.45], "change_of_Löwdin_charge_e": 0.16, "back_bonds_an_atom": {"before": 3.0, "kept": 0.0, "broken": 3.0, "new": {"P": 0.5}}}, {"atoms": "2 lifted P, bonded to 1 Br of the added atoms", "rise_Å": 5.83, "Bader_charge_e": [-0.89, 0.24], "change_of_Löwdin_charge_e": 0.52, "back_bonds_an_atom": {"before": 3.5, "kept": 0.5, "broken": 3.0, "new": {"P": 1.5}}, "kept_back_bonds": {"to": "In", "length_Å": [2.519, 2.541], "ICOHP_eV": [-4.54, -4.58], "ICOBI": [0.799, 0.836]}}, {"atoms": "1 lifted P, bonded to 2 Br of the added atoms", "rise_Å": 7.15, "Bader_charge_e": [-0.82, 0.65], "change_of_Löwdin_charge_e": 0.73, "back_bonds_an_atom": {"before": 3.0, "kept": 0.0, "broken": 3.0, "new": {"P": 1.0}}}], "broken_back_bonds_in_the_cell": 25}, "levels_eV": {"about": "The edges are the highest filled and lowest empty levels on the mesh, from the vacuum over the top face. The whole slab's are often states of its untreated back, so the upper half's take only levels with a third or more of their weight above about the starting slab's middle, and can jump by 1 eV or more as a level crosses that share. They are a thin slab's, which may be surface states, and aren't the bulk's ionisation energy or electron affinity.", "edges": {"r²SCAN+rVV10": {"before": {"whole_slab": [-5.41, -4.01], "upper_half": [-5.41, -4.01]}, "after": {"whole_slab": [-6.21, -5.37], "upper_half": [-6.21, -5.37]}}, "HSE06": {"before": {"whole_slab": [-5.6, -3.83], "upper_half": [-5.6, -3.83]}, "after": {"whole_slab": [-6.5, -5.29], "upper_half": [-6.5, -5.29]}}}, "rise_of_the_vacuum_level_over_the_held_atoms'_potential": {"r²SCAN+rVV10": 1.53, "RPBE": 1.49, "rev-vdW-DF2": 1.44, "HSE06": 1.65}}, "other_structures": {"others_that_r²SCAN+rVV10_relaxed_to_within_0.01_to_0.2_eV_a_cell": 1, "some_with_other_sites_or_bonds (which needn't be the next lowest)": [{"r²SCAN+rVV10_energy_above_this_one_eV_a_cell": 1.42, "added_atoms": "10 Br bonded to 2 In; 4 Br bonded to 1 In; 4 Br bonded to 2 In, with at least one of those over 0.6 Å above it; 3 Br bonded to 1 P; 2 Br bonded to 1 In, with at least one of those over 0.6 Å above it; 1 Br bonded to 3 In, with at least one of those over 0.6 Å above it. Broken bonds of the surface's own: 26. New ones: 14."}, {"r²SCAN+rVV10_energy_above_this_one_eV_a_cell": 1.45, "added_atoms": "6 Br bonded to 1 In; 6 Br bonded to 1 P; 6 Br bonded to 2 In, with at least one of those over 0.6 Å above it; 3 Br bonded to 2 In; 3 Br bonded to 3 In, with at least one of those over 0.6 Å above it. Broken bonds of the surface's own: 18. New ones: 6."}]}, "structure": {"about": "Relaxed in r²SCAN+rVV10, in Cartesian Å, and without its 24 deepest atoms.", "cell": [[12.486, 0.0, 0.0], [0.0, 11.772, 0.0], [0.0, 0.0, 28.0]], "added": ["Br 4.59 6.04 19.57", "Br 3.60 3.13 17.87", "Br 9.47 6.48 17.44", "Br 0.39 7.94 16.64", "Br 4.44 7.96 16.21", "Br 1.76 1.43 15.03", "Br 10.19 2.17 14.91", "Br 6.02 2.55 14.74", "Br 6.67 10.52 14.61", "Br 10.53 9.74 14.38", "Br 8.16 6.99 13.94", "Br 11.89 5.87 13.70", "Br 2.06 8.92 13.05", "Br 4.51 5.81 12.94", "Br 6.19 8.63 11.32", "Br 2.03 3.29 11.24", "Br 10.37 3.40 11.09", "Br 6.30 3.25 11.09", "Br 9.70 7.84 10.89", "Br 0.41 7.27 9.85", "Br 4.04 7.03 9.43", "Br 8.33 4.34 8.35", "Br 12.48 4.11 8.22", "Br 4.13 3.91 8.10"], "others": ["P 3.27 5.33 17.93", "P 4.71 5.70 16.25", "In 10.48 7.29 15.36", "P 3.32 4.99 14.66", "In 1.78 7.01 14.64", "In 6.11 0.91 12.87", "In 8.29 9.41 12.81", "In 10.56 1.21 12.67", "In 2.03 0.90 12.63", "P 8.37 0.07 11.84", "P 4.12 11.52 11.79", "P 12.41 11.54 11.74", "P 4.12 0.49 9.75", "P 12.45 0.52 9.70", "P 8.33 0.39 9.67", "In 6.22 1.84 8.95", "In 2.06 1.95 8.94", "In 10.37 1.91 8.90", "In 10.56 8.91 8.68", "In 6.11 8.94 8.67", "In 2.10 8.78 8.60", "P 8.34 10.33 8.46", "P 4.08 10.49 8.46", "P 0.06 10.50 8.44", "P 10.43 7.45 6.50", "P 6.28 7.46 6.49", "In 4.18 5.98 6.43", "P 6.25 1.47 6.40", "P 2.07 7.43 6.38", "P 10.35 1.48 6.38", "P 2.04 1.49 6.37", "In 0.00 5.95 6.37", "In 8.35 5.97 6.35", "In 8.30 11.75 6.34", "In 4.13 0.05 6.31", "In 12.45 0.05 6.29"]}, "beyond_DFT": {"method": "The RPA is exact exchange and the random-phase approximation's correlation on PBEsol's orbitals, in our DFT code, as single points without spin on the r²SCAN+rVV10 structures, and rSE adds renormalised single excitations. The slabs have one shifted k-point, or 2×2 where that needed a large correction, and 10 Å or more of vacuum, and the response a cutoff of 200 eV, with our DFT code's own corrections for the mesh and that cutoff. A 2×2 mesh moved three such energies by at most 2%, and six with large corrections by 1 to 22% (about 0.02 eV at most). 400 eV moved three on Si(100) by about 1%. These values haven't been checked against measurements.", "k_mesh": "1×1", "reaction": "1/2 Br₂(g) → Br(surface)", "mean_from_the_starting_surface_eV": {"RPA": -1.19, "RPA+rSE": -1.31}}, "run_times": ["r²SCAN+rVV10 relaxation of the starting surface in our DFT code, with other functionals' single points (60 atoms): 1,436 s on 16 vCPUs (AMD EPYC 9755).", "r²SCAN+rVV10 relaxations of a gas in our DFT code, with other functionals' single points, 7 runs (1 to 4 atoms): 29 to 690 s each on 8 vCPUs (AMD EPYC).", "relaxations with the treatment undone, on the learned potential PET-MAD-S (1.6): 24 s on 16 vCPUs (AMD EPYC 9755).", "r²SCAN+rVV10 relaxations of the surfaces that products leave behind, in our DFT code, with other functionals' single points, 2 runs (59 to 82 atoms): 3,367 to 3,576 s each on 16 vCPUs (AMD EPYC, Intel Xeon 6975P-C).", "HSE06 single points in our DFT code, from r²SCAN+rVV10's states (59 atoms): 3,872 s on 32 vCPUs (AMD EPYC 9755).", "basin hopping on the learned potentials PET-MAD-XS and PET-MAD-S (1.6), 5 runs (84 atoms): 275 to 3,170 s each on 16 vCPUs (AMD EPYC, Intel Xeon).", "random changes to structures, with no calculation, 4 runs: 4 to 8 s each on 4 vCPUs (AMD EPYC, Intel Xeon).", "relaxations with a learned potential, and not DFT, 8 runs (84 atoms): 1 to 36 s each on one shared H100.", "r²SCAN+rVV10 relaxations of a coverage's candidates in our DFT code, with other functionals' single points, 3 runs (84 atoms): 1,002 to 3,988 s each on 16 vCPUs (AMD EPYC).", "r²SCAN+rVV10 relaxations of the surfaces that products leave behind, in our DFT code, with other functionals' single points (80 atoms): 2,462 s on 32 vCPUs (AMD EPYC 9755).", "HSE06 single points in our DFT code, from r²SCAN+rVV10's states (84 atoms): 133 s on one H100.", "the RPA on PBEsol's orbitals, in our DFT code, 3 runs (2 to 84 atoms): 18 to 106 s each on one H100."]}